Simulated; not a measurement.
{"formula": "Li4VO4F", "space_group": "Cc", "property": "band gap", "method": {"name": "HSE06, without phonons or spin–orbit coupling, but for the values that name the coupling", "program": "dft"}, "notes": ["Coordinates of k are in the reciprocal axes of the conventional cell."], "caution": "The crystal's structure or ground state is in some doubt; see the notes after the results.", "values": {"band_gap_eV": 5.73, "gap_type": "indirect", "valence_top_at": "Γ", "conduction_bottom_at": "zone-boundary point k = (0.5, 0.5, 0)", "least_direct_gap_eV": 5.82, "least_direct_gap_at": "zone-boundary point k = (0.5, 0.5, 0)", "band_gap_with_spin_orbit_eV": 5.73}, "structure": {"cell": {"a": 5.934, "b": 8.447, "c": 8.78, "beta": 90.27}, "sites": [["Li", "4a", 0, 0.1044, 0], ["Li", "4a", -0.0052, 0.3082, 0.5071], ["Li", "4a", 0.2234, 0.1789, 0.7116], ["Li", "4a", 0.3968, 0.1206, 0.3873], ["V", "4a", 0.2065, 0.4139, 0.1941], ["O", "4a", 0.0049, 0.3139, 0.0934], ["O", "4a", 0.114, 0.3949, 0.7127], ["O", "4a", 0.2458, 0.3267, 0.3682], ["O", "4a", 0.4571, 0.4049, 0.0979], ["F", "4a", 0.2726, 0.0834, 0.8988]], "relaxed_in": "r²SCAN", "starting_structure": "a calculated one from the Materials Project"}, "ground_state": {"method": "r²SCAN", "program": "dft", "energy_above_hull_meV_per_atom": 41, "band_gap_eV": 4.45, "magnetic_order": "none"}, "notes_on_the_results": {"notes": ["Spin–orbit coupling doesn't change the gap in r²SCAN on this structure, and so is taken not to change HSE06's.", "The remaining notes are on the crystal's structure and ground state.", "Learned potentials relaxed some other structures of this formula and put them higher, and DFT didn't calculate them, so one may still be lower."], "on_the_method": {"known_error": "In our tests on 35 oxides of early transition metals to which it gave over 4 eV, HSE06's gap was always wider than the measured one, mostly an edge of absorption, by 1.0 eV on average."}}, "run_times": {"this_property": ["HSE06 single point with band energies (20 atoms, 30 k-points, bands at 4 k-points): 41 s on 16 vCPUs (Intel Xeon).", "r²SCAN+SOC single point with band energies (20 atoms, 48 k-points, with a search for the band edges over many further k-points): 34 s on 16 vCPUs (Intel Xeon).", "Together these used 20 vCPU-minutes.", "Of these, the runs added for a study of the band edges with spin–orbit coupling (methods run: r²SCAN+SOC) used 9.1 vCPU-minutes.", "A calculation may also rest on runs that weren't added for it."]}}